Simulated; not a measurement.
{"material": "Ta₂Si on GaSb(110)", "family": "metallic compounds on III–V and II–VI semiconductors", "design": {"semiconductor": "GaSb", "face": "(110)", "contact": "Ta2Si"}, "name": "Ta₂Si on GaSb(110)", "semiconductor": "GaSb", "semiconductor_face": "(110)", "contact": "Ta2Si", "contact_structure": "CuAl₂ type", "contact_space_group": "I4/mcm", "spin": "none, so any magnetic order is left out", "terminating_element": null, "segregated_element": null, "method": "Periodic cells of alternating semiconductor and contact, each with two interfaces and its own orientation of the contact, which takes the strain. The learned potential PET-MAD chose each cell's endings and arrangement. Our DFT code then relaxed all but the semiconductor's middle in r²SCAN (PAW, 480 eV). A barrier joins r²SCAN's Fermi level to the bulk's HSE06 band edges through the electrostatic potential in that middle, with spin–orbit coupling in the valence edge. It and the interface energy are means of the cell's two interfaces. The interface energy is against the bulk semiconductor and the strained contact, whose strain energy is the learned potential's, at the chemical potentials given, which are in the middle of any range that is left free, and against the pure element for any added atoms. That with no reservoir has each cell at the potentials that favour it least, of those that the two crystals allow. A relaxation has settled once its forces are under 0.12 eV/Å and the next step promises under 0.03 eV, or once they are under 0.35 eV/Å and two steps have gained under 0.03 eV.", "check_against_measurements": {"summary": "This method failed its comparison with measurements on such contacts. Against 47 published barriers of cleanly laid contacts on III–V crystals, nearly all pure metals and two on an antimony-covered face, it was 0.30 eV off (root mean square), and 0.19 eV too low on average. The difference between two contacts on one crystal was 0.22 eV off, which is worse than the 0.17 eV of predicting none, though the difference between two semiconductors under one metal did beat that. These compounds, the ordered alloys and interface energies are unchecked. So these values are this method's, and aren't known to be a real contact's.", "properties": {}}, "notes": ["every interface is clean and at 0 K; the search lets the outer 3 to 4 Å of each crystal mix, which for a reactive metal can take up most or all of the contact, as that may be only 11 Å thick", "the search is short and can miss the lowest arrangement, and the barriers have no image lowering or band bending", "the k-mesh is shifted to leave out the zone's centre, so states at a band's very edge aren't sampled; a negative barrier means that the Fermi level lies in the band, and its size is rough", "VASP supplied the band edges' small steps from the k-mesh to the true extrema, and the spin–orbit shift"], "electron_barrier_eV": 0.31, "hole_barrier_eV": 0.23, "hse06_band_gap_eV": 0.54, "interface_energy_J_per_m2": 1.59, "interface_energy_with_no_reservoir_J_per_m2": 1.8, "values_are": "means over the cells", "cells_without_a_result": 0, "barrier_standard_error_eV": 0.08, "barrier_standard_error_is": "from the 0.14 eV by which such a contact's cells usually scatter", "chemical_potentials_against_the_elements_eV": {"Ga": -0.23, "Sb": -0.23, "Ta": -0.46, "Si": -0.92}, "cells": [{"contact_face": "(001)", "contact_strains_percent": [5.5, -0.5], "area_angstrom2": 79.8, "formula": "Ga45Sb42Si20Ta48", "electron_barrier_eV": 0.27, "hole_barrier_eV": 0.27, "interface_energy_J_per_m2": 1.28, "k_mesh": [4, 2, 1], "largest_force_eV_per_angstrom": 0.07, "relaxation_settled": true, "thickest_mixed_layer_angstrom": 0.0, "contact_atoms": 68, "contact_atoms_over_3.6_angstrom_from_the_semiconductors": 45, "structure_from_the_learned_potential": {"lattice_angstrom": [[0.0, 6.132, 0.0], [-13.008, 0.0, 0.0], [-2.079, -2.924, 44.894]], "species": ["Ta", "Ta", "Ta", "Ta", "Ta", "Ta", "Ta", "Ta", "Si", "Si", "Si", "Si", "Ta", "Ta", "Ta", "Ta", "Ta", "Ta", "Ta", "Ta", "Ga", "Ga", "Sb", "Ga", "Ga", "Ga", "Sb", "Sb", "Ga", "Sb", "Sb", "Ga", "Sb", "Ga", "Ga", "Sb", "Ga", "Sb", "Ga", "Sb", "Sb", "Ga", "Ga", "Sb", "Sb", "Ga", "Sb", "Sb", "Sb", "Ga", "Ga", "Ga", "Sb", "Sb", "Sb", "Ga", "Ga", "Ga", "Sb", "Sb", "Sb", "Ga", "Ga", "Ga", "Sb", "Sb", "Sb", "Ga", "Ga", "Ga", "Sb", "Sb", "Sb", "Ga", "Ga", "Ga", "Sb", "Sb", "Sb", "Ga", "Ga", "Ga", "Ga", "Sb", "Ga", "Sb", "Ga", "Sb", "Sb", "Ga", "Ga", "Sb", "Ga", "Sb", "Ga", "Ga", "Sb", "Sb", "Sb", "Ga", "Sb", "Sb", "Ga", "Ga", "Sb", "Ga", "Ga", "Ta", "Ta", "Ta", "Ta", "Ta", "Ta", "Ta", "Ta", "Si", "Si", "Si", "Si", "Ta", "Ta", "Ta", "Ta", "Ta", "Ta", "Ta", "Ta", "Si", "Si", "Si", "Si", "Ta", "Ta", "Ta", "Ta", "Ta", "Ta", "Ta", "Ta", "Si", "Si", "Si", "Si", "Ta", "Ta", "Ta", "Ta", "Ta", "Ta", "Ta", "Ta", "Si", "Si", "Si", "Si"], "cartesian_positions_angstrom": [[-9.738, 0.688, -18.787], [-5.371, 2.608, -18.79], [-6.487, 5.686, -18.794], [-8.642, 3.763, -18.782], [-11.879, 2.605, -18.764], [-3.231, 0.671, -18.76], [-12.982, 5.654, -18.753], [-2.116, 3.722, -18.749], [-4.3, 4.697, -17.539], [-7.523, 1.699, -17.528], [-1.084, 1.589, -17.462], [-10.82, 4.715, -17.409], [-8.552, 5.682, -16.48], [-5.345, 0.648, -16.379], [-13.007, 3.668, -16.343], [-11.881, 0.714, -16.331], [-9.709, 2.615, -16.344], [-3.28, 2.656, -16.31], [-6.456, 3.797, -16.311], [-2.125, 5.614, -16.284], [-7.488, 1.545, -14.934], [-1.25, 1.756, -14.758], [-4.277, 4.911, -14.424], [-9.973, 0.488, -14.407], [-11.552, 2.738, -14.258], [-5.065, 2.272, -14.256], [-0.059, 5.354, -14.163], [-8.494, 4.064, -14.128], [-8.734, 6.136, -12.117], [-2.157, 1.623, -12.034], [-6.379, 1.457, -12.014], [-4.208, 6.033, -11.95], [-10.975, 1.676, -11.833], [-0.076, 0.089, -11.635], [-6.505, 3.066, -9.853], [-8.647, 4.678, -9.836], [-2.184, 3.021, -9.773], [-4.317, 4.563, -9.764], [-10.797, 3.167, -9.665], [-0.023, 4.551, -9.647], [-6.502, 1.564, -7.631], [-4.353, 6.124, -7.597], [-8.64, 6.135, -7.598], [-2.183, 1.518, -7.588], [-10.817, 1.528, -7.583], [-0.005, 6.16, -7.548], [0.0, 4.599, -5.42], [-8.672, 4.599, -5.42], [-4.336, 4.599, -5.42], [-10.84, 3.066, -5.42], [-6.504, 3.066, -5.42], [-2.168, 3.066, -5.42], [-10.84, 1.533, -3.252], [-6.504, 1.533, -3.252], [-2.168, 1.533, -3.252], [-8.672, 0.0, -3.252], [-4.336, 0.0, -3.252], [0.0, 0.0, -3.252], [-8.672, 4.599, -1.084], [-4.336, 4.599, -1.084], [0.0, 4.599, -1.084], [-6.504, 3.066, -1.084], [-2.168, 3.066, -1.084], [-10.84, 3.066, -1.084], [-6.504, 1.533, 1.084], [-2.168, 1.533, 1.084], [-10.84, 1.533, 1.084], [-4.336, 0.0, 1.084], [0.0, 0.0, 1.084], [-8.672, 0.0, 1.084], [-4.336, 4.599, 3.252], [0.0, 4.599, 3.252], [-8.672, 4.599, 3.252], [-2.168, 3.066, 3.252], [-10.84, 3.066, 3.252], [-6.504, 3.066, 3.252], [-2.168, 1.533, 5.42], [-10.84, 1.533, 5.42], [-6.504, 1.533, 5.42], [0.0, 0.0, 5.42], [-8.672, 0.0, 5.42], [-4.336, 0.0, 5.42], [-10.853, 3.08, 7.566], [-8.666, 4.581, 7.585], [-6.486, 3.07, 7.589], [-0.023, 4.604, 7.597], [-2.18, 3.059, 7.599], [-4.327, 4.619, 7.615], [-10.853, 1.459, 9.662], [-8.653, 6.13, 9.738], [-0.068, 0.021, 9.761], [-6.502, 1.515, 9.75], [-4.31, 0.022, 9.803], [-2.181, 1.613, 9.836], [-10.753, 3.156, 11.621], [-6.59, 3.024, 11.912], [-12.907, 4.657, 11.945], [-8.667, 4.704, 11.968], [-4.425, 4.586, 11.987], [-2.117, 3.086, 12.148], [-2.194, 1.141, 14.115], [-10.634, 2.414, 14.169], [-5.614, 5.485, 14.241], [-12.161, 5.746, 14.265], [-6.424, 1.96, 14.392], [-9.412, 4.949, 14.69], [-3.14, 4.744, 14.816], [-8.557, 2.677, 16.262], [-7.407, 5.853, 16.279], [-4.22, 0.908, 16.285], [-0.976, 5.821, 16.301], [-10.7, 0.718, 16.303], [-5.33, 3.851, 16.323], [-11.803, 3.922, 16.342], [-2.071, 2.816, 16.366], [-12.872, 1.783, 17.356], [-9.589, 4.793, 17.428], [-3.164, 4.917, 17.457], [-6.38, 1.773, 17.502], [-8.563, 0.797, 18.716], [-10.706, 2.73, 18.709], [-2.04, 0.851, 18.722], [-7.445, 3.878, 18.722], [-11.813, 5.803, 18.724], [-0.946, 3.886, 18.732], [-4.192, 2.772, 18.74], [-5.31, 5.816, 18.745], [-6.381, 1.786, 19.957], [-12.88, 1.784, 19.936], [-3.118, 4.867, 19.958], [-9.634, 4.837, 19.941], [-8.565, 2.737, 21.18], [-2.062, 2.744, 21.198], [-4.194, 0.83, 21.196], [-10.698, 0.822, 21.186], [-5.31, 3.896, 21.196], [-11.819, 3.891, 21.186], [-7.446, 5.809, 21.182], [-0.936, 5.816, 21.194], [-9.632, 4.85, 22.415], [-3.126, 4.852, 22.432], [-6.376, 1.783, 22.425], [-12.886, 1.787, 22.424], [-11.824, 5.809, 23.653], [-5.31, 5.806, 23.669], [-7.443, 3.892, 23.652], [-0.944, 3.888, 23.671], [-8.561, 0.829, 23.652], [-2.06, 0.825, 23.67], [-10.699, 2.744, 23.647], [-4.19, 2.744, 23.671], [-12.889, 1.784, 24.909], [-6.373, 1.784, 24.894], [-9.635, 4.861, 24.879], [-3.126, 4.841, 24.914]]}, "structure_relaxed_in_r2scan": {"lattice_angstrom": [[0.0, 6.132, 0.0], [-13.008, 0.0, 0.0], [-2.078, -2.887, 44.924]], "species": ["Ta", "Ta", "Ta", "Ta", "Ta", "Ta", "Ta", "Ta", "Si", "Si", "Si", "Si", "Ta", "Ta", "Ta", "Ta", "Ta", "Ta", "Ta", "Ta", "Ga", "Ga", "Sb", "Ga", "Ga", "Ga", "Sb", "Sb", "Ga", "Sb", "Sb", "Ga", "Sb", "Ga", "Ga", "Sb", "Ga", "Sb", "Ga", "Sb", "Sb", "Ga", "Ga", "Sb", "Sb", "Ga", "Sb", "Sb", "Sb", "Ga", "Ga", "Ga", "Sb", "Sb", "Sb", "Ga", "Ga", "Ga", "Sb", "Sb", "Sb", "Ga", "Ga", "Ga", "Sb", "Sb", "Sb", "Ga", "Ga", "Ga", "Sb", "Sb", "Sb", "Ga", "Ga", "Ga", "Sb", "Sb", "Sb", "Ga", "Ga", "Ga", "Ga", "Sb", "Ga", "Sb", "Ga", "Sb", "Sb", "Ga", "Ga", "Sb", "Ga", "Sb", "Ga", "Ga", "Sb", "Sb", "Sb", "Ga", "Sb", "Sb", "Ga", "Ga", "Sb", "Ga", "Ga", "Ta", "Ta", "Ta", "Ta", "Ta", "Ta", "Ta", "Ta", "Si", "Si", "Si", "Si", "Ta", "Ta", "Ta", "Ta", "Ta", "Ta", "Ta", "Ta", "Si", "Si", "Si", "Si", "Ta", "Ta", "Ta", "Ta", "Ta", "Ta", "Ta", "Ta", "Si", "Si", "Si", "Si", "Ta", "Ta", "Ta", "Ta", "Ta", "Ta", "Ta", "Ta", "Si", "Si", "Si", "Si"], "cartesian_positions_angstrom": [[-9.708, 0.621, -18.812], [-5.378, 2.578, -18.803], [-6.468, 5.676, -18.805], [-8.658, 3.712, -18.809], [-11.89, 2.583, -18.781], [-3.202, 0.614, -18.748], [-12.952, 5.635, -18.774], [-2.128, 3.673, -18.734], [-4.292, 4.65, -17.502], [-7.527, 1.666, -17.537], [-1.07, 1.555, -17.462], [-10.814, 4.674, -17.414], [-8.511, 5.606, -16.531], [-5.381, 0.592, -16.378], [-12.988, 3.608, -16.334], [-11.885, 0.668, -16.348], [-9.689, 2.585, -16.358], [-3.254, 2.608, -16.288], [-6.43, 3.722, -16.307], [-2.104, 5.613, -16.282], [-7.524, 1.447, -14.972], [-1.214, 1.702, -14.776], [-4.258, 4.878, -14.444], [-9.953, 0.334, -14.433], [-11.522, 2.692, -14.255], [-5.115, 2.208, -14.225], [-0.016, 5.324, -14.161], [-8.427, 3.94, -14.11], [-8.822, 6.304, -12.108], [-2.21, 1.664, -12.073], [-6.364, 1.434, -11.948], [-4.2, 5.99, -11.921], [-11.021, 1.77, -11.776], [-0.105, 0.154, -11.628], [-6.516, 3.106, -9.843], [-8.666, 4.73, -9.886], [-2.18, 2.99, -9.762], [-4.299, 4.548, -9.73], [-10.84, 3.254, -9.625], [-0.075, 4.602, -9.642], [-6.516, 1.581, -7.633], [-4.364, 6.138, -7.594], [-8.648, 6.144, -7.612], [-2.192, 1.524, -7.568], [-10.822, 1.55, -7.588], [-0.016, 6.181, -7.537], [0.0, 4.599, -5.42], [-8.672, 4.599, -5.42], [-4.336, 4.599, -5.42], [-10.84, 3.066, -5.42], [-6.504, 3.066, -5.42], [-2.168, 3.066, -5.42], [-10.84, 1.533, -3.252], [-6.504, 1.533, -3.252], [-2.168, 1.533, -3.252], [-8.672, 0.0, -3.252], [-4.336, 0.0, -3.252], [0.0, 0.0, -3.252], [-8.672, 4.599, -1.084], [-4.336, 4.599, -1.084], [0.0, 4.599, -1.084], [-6.504, 3.066, -1.084], [-2.168, 3.066, -1.084], [-10.84, 3.066, -1.084], [-6.504, 1.533, 1.084], [-2.168, 1.533, 1.084], [-10.84, 1.533, 1.084], [-4.336, 0.0, 1.084], [0.0, 0.0, 1.084], [-8.672, 0.0, 1.084], [-4.336, 4.599, 3.252], [0.0, 4.599, 3.252], [-8.672, 4.599, 3.252], [-2.168, 3.066, 3.252], [-10.84, 3.066, 3.252], [-6.504, 3.066, 3.252], [-2.168, 1.533, 5.42], [-10.84, 1.533, 5.42], [-6.504, 1.533, 5.42], [0.0, 0.0, 5.42], [-8.672, 0.0, 5.42], [-4.336, 0.0, 5.42], [-10.863, 3.065, 7.576], [-8.68, 4.567, 7.572], [-6.494, 3.073, 7.585], [-0.03, 4.603, 7.594], [-2.188, 3.065, 7.599], [-4.332, 4.622, 7.61], [-10.849, 1.446, 9.677], [-8.668, 6.084, 9.732], [-0.076, 0.021, 9.754], [-6.543, 1.5, 9.724], [-4.334, 0.042, 9.784], [-2.189, 1.617, 9.839], [-10.741, 3.162, 11.625], [-6.633, 2.984, 11.891], [-12.91, 4.646, 11.923], [-8.665, 4.722, 12.002], [-4.481, 4.559, 11.926], [-2.147, 3.119, 12.116], [-2.109, 1.146, 14.115], [-10.698, 2.389, 14.179], [-5.536, 5.472, 14.23], [-12.16, 5.709, 14.246], [-6.432, 1.948, 14.411], [-9.413, 4.899, 14.714], [-3.086, 4.754, 14.824], [-8.553, 2.692, 16.26], [-7.405, 5.837, 16.263], [-4.186, 0.911, 16.28], [-0.965, 5.813, 16.326], [-10.687, 0.674, 16.303], [-5.242, 3.806, 16.3], [-11.757, 3.92, 16.326], [-2.064, 2.833, 16.345], [-12.862, 1.797, 17.355], [-9.577, 4.781, 17.423], [-3.154, 4.924, 17.458], [-6.366, 1.765, 17.46], [-8.522, 0.775, 18.688], [-10.715, 2.731, 18.712], [-2.028, 0.848, 18.73], [-7.454, 3.857, 18.705], [-11.792, 5.822, 18.736], [-0.971, 3.886, 18.742], [-4.222, 2.798, 18.752], [-5.292, 5.833, 18.745], [-6.373, 1.786, 19.949], [-12.873, 1.784, 19.939], [-3.119, 4.872, 19.96], [-9.617, 4.831, 19.934], [-8.532, 2.746, 21.186], [-2.03, 2.763, 21.198], [-4.204, 0.817, 21.204], [-10.707, 0.807, 21.185], [-5.287, 3.882, 21.214], [-11.783, 3.868, 21.193], [-7.457, 5.824, 21.182], [-0.955, 5.824, 21.197], [-9.617, 4.848, 22.419], [-3.12, 4.851, 22.446], [-6.367, 1.779, 22.437], [-12.875, 1.78, 22.432], [-11.783, 5.812, 23.652], [-5.281, 5.827, 23.686], [-7.446, 3.876, 23.653], [-0.964, 3.869, 23.679], [-8.532, 0.813, 23.659], [-2.036, 0.808, 23.676], [-10.706, 2.763, 23.666], [-4.205, 2.755, 23.687], [-12.882, 1.774, 24.919], [-6.364, 1.786, 24.928], [-9.621, 4.86, 24.894], [-3.126, 4.842, 24.942]]}}, {"contact_face": "(110)", "contact_strains_percent": [-0.5, -2.9], "area_angstrom2": 106.4, "formula": "Ga45Sb46Si30Ta59", "electron_barrier_eV": 0.32, "hole_barrier_eV": 0.22, "interface_energy_J_per_m2": 1.75, "depth_of_the_deepest_atom_whose_bonding_differs_from_the_bulks_angstrom": 4.2, "k_mesh": [4, 2, 1], "largest_force_eV_per_angstrom": 0.086, "relaxation_settled": true, "thickest_mixed_layer_angstrom": 0.1, "contact_atoms": 89, "contact_atoms_over_3.6_angstrom_from_the_semiconductors": 51, "structure_from_the_learned_potential": {"lattice_angstrom": [[-8.672, 0.0, 0.0], [-4.336, -12.264, 0.0], [-2.983, 1.982, 37.115]], "species": ["Ta", "Ta", "Ta", "Ta", "Ta", "Si", "Si", "Si", "Si", "Si", "Si", "Si", "Si", "Si", "Si", "Ta", "Ta", "Ta", "Ta", "Ta", "Ta", "Ga", "Ta", "Ta", "Ta", "Ta", "Ta", "Ta", "Ta", "Sb", "Sb", "Sb", "Sb", "Sb", "Ga", "Sb", "Sb", "Sb", "Ga", "Ga", "Ga", "Sb", "Ga", "Sb", "Ga", "Ga", "Ga", "Sb", "Sb", "Sb", "Sb", "Sb", "Sb", "Ga", "Ga", "Ga", "Ga", "Sb", "Sb", "Sb", "Sb", "Ga", "Ga", "Ga", "Ga", "Sb", "Sb", "Sb", "Sb", "Ga", "Ga", "Ga", "Ga", "Sb", "Sb", "Sb", "Sb", "Ga", "Ga", "Ga", "Ga", "Sb", "Sb", "Sb", "Sb", "Ga", "Ga", "Ga", "Ga", "Sb", "Sb", "Sb", "Sb", "Ga", "Ga", "Ga", "Ga", "Ga", "Sb", "Ga", "Ga", "Ga", "Sb", "Sb", "Sb", "Sb", "Ga", "Sb", "Ga", "Sb", "Ga", "Sb", "Sb", "Ga", "Ga", "Sb", "Ga", "Ga", "Ta", "Ga", "Ta", "Ta", "Ta", "Ta", "Ta", "Si", "Si", "Si", "Si", "Si", "Si", "Si", "Si", "Si", "Si", "Ta", "Ta", "Ta", "Ta", "Ta", "Ta", "Ta", "Ta", "Ta", "Ta", "Ta", "Ta", "Ta", "Ta", "Ta", "Ta", "Ta", "Ta", "Ta", "Ta", "Si", "Si", "Si", "Si", "Si", "Si", "Si", "Si", "Si", "Si", "Ta", "Ta", "Ta", "Ta", "Ta", "Ta", "Ta", "Ta", "Ta", "Ta", "Ta", "Ta", "Ta", "Ta", "Ta"], "cartesian_positions_angstrom": [[-6.583, -10.912, -15.626], [-6.581, -1.114, -15.567], [-10.911, -8.458, -15.559], [-6.565, -6.041, -15.459], [-2.225, -3.542, -15.455], [-8.722, -12.15, -14.779], [-8.726, -9.695, -14.767], [-4.458, -12.117, -14.733], [-4.443, -9.718, -14.725], [-4.383, -2.32, -14.706], [-8.735, -7.272, -14.698], [-4.4, -7.286, -14.692], [-8.747, -2.301, -14.689], [-4.398, -4.79, -14.672], [-8.729, -4.779, -14.671], [-10.916, -10.925, -14.065], [-6.56, -3.513, -13.947], [-2.228, -6.032, -13.927], [-6.571, -8.523, -13.743], [-2.245, -1.064, -13.731], [-5.172, -1.023, -12.611], [-7.943, -10.927, -12.583], [-8.007, -0.937, -12.581], [-9.531, -8.602, -12.577], [-3.613, -8.628, -12.567], [-8.016, -6.092, -12.529], [-5.066, -6.106, -12.508], [-3.65, -3.52, -12.503], [-9.428, -3.493, -12.487], [-5.411, -10.81, -11.744], [-6.519, -4.084, -11.237], [-10.798, -11.089, -11.249], [-2.154, -5.783, -11.153], [-8.279, -7.68, -10.036], [-2.19, -3.115, -9.971], [-4.645, -7.557, -9.922], [-4.286, -1.434, -9.902], [-8.698, -1.505, -9.853], [-10.836, -8.782, -9.855], [-6.402, -9.513, -9.633], [-6.469, -2.697, -9.063], [-10.86, -10.603, -7.693], [-8.7, -6.208, -7.687], [-2.135, -4.56, -7.676], [-4.263, -6.133, -7.618], [-8.726, -12.232, -7.601], [-8.657, 0.018, -7.596], [-6.518, -10.828, -7.439], [-6.495, -4.709, -7.431], [-8.672, -7.665, -5.42], [-4.336, -7.665, -5.42], [-4.336, -1.533, -5.42], [-8.672, -1.533, -5.42], [-6.504, -3.066, -5.42], [-2.168, -3.066, -5.42], [-6.504, -9.198, -5.42], [-10.84, -9.198, -5.42], [-6.504, -4.599, -3.252], [-2.168, -4.599, -3.252], [-6.504, -10.731, -3.252], [-10.84, -10.731, -3.252], [-4.336, 0.0, -3.252], [0.0, 0.0, -3.252], [-4.336, -6.132, -3.252], [-8.672, -6.132, -3.252], [-4.336, -1.533, -1.084], [-8.672, -1.533, -1.084], [-4.336, -7.665, -1.084], [-8.672, -7.665, -1.084], [-6.504, -9.198, -1.084], [-10.84, -9.198, -1.084], [-2.168, -3.066, -1.084], [-6.504, -3.066, -1.084], [-6.504, -10.731, 1.084], [-10.84, -10.731, 1.084], [-2.168, -4.599, 1.084], [-6.504, -4.599, 1.084], [-4.336, -6.132, 1.084], [-8.672, -6.132, 1.084], [0.0, 0.0, 1.084], [-4.336, 0.0, 1.084], [-4.336, -7.665, 3.252], [-8.672, -7.665, 3.252], [-8.672, -1.533, 3.252], [-4.336, -1.533, 3.252], [-2.168, -3.066, 3.252], [-6.504, -3.066, 3.252], [-10.84, -9.198, 3.252], [-6.504, -9.198, 3.252], [-2.168, -4.599, 5.42], [-6.504, -4.599, 5.42], [-10.84, -10.731, 5.42], [-6.504, -10.731, 5.42], [0.0, 0.0, 5.42], [-4.336, 0.0, 5.42], [-8.672, -6.132, 5.42], [-4.336, -6.132, 5.42], [-6.557, -2.868, 7.392], [-8.631, -7.734, 7.461], [-2.059, -2.987, 7.507], [-10.872, -9.097, 7.592], [-6.473, -9.3, 7.666], [-4.404, -7.613, 7.671], [-4.29, -1.533, 7.67], [-8.674, -1.329, 7.712], [-6.521, -4.644, 9.332], [-8.68, -6.152, 9.534], [-2.189, -4.448, 9.883], [-4.342, -6.428, 10.151], [-6.872, -10.39, 10.196], [-3.988, -1.455, 10.368], [-11.026, -9.12, 10.373], [-7.386, -0.166, 10.67], [-7.519, -2.885, 11.072], [-7.666, -7.845, 11.123], [-1.355, -1.545, 11.283], [-4.902, -8.922, 11.581], [-9.208, -11.272, 11.584], [-10.445, -6.596, 11.596], [-5.076, -4.021, 11.655], [-5.277, -1.542, 12.695], [-5.228, -11.416, 12.718], [-9.587, -3.997, 12.726], [-5.2, -6.512, 12.771], [-9.576, -8.933, 12.938], [-7.403, -5.278, 13.43], [-3.103, -2.799, 13.479], [-3.086, -0.341, 13.501], [-3.048, -5.259, 13.51], [-11.737, -10.188, 13.511], [-7.36, -10.164, 13.526], [-7.4, -0.346, 13.546], [-7.382, -2.82, 13.554], [-7.376, -7.716, 13.563], [-3.064, -7.715, 13.576], [-0.908, -1.587, 14.377], [-5.232, -4.055, 14.416], [-5.215, -8.969, 14.425], [-9.557, -11.373, 14.43], [-9.561, -6.456, 14.486], [-2.288, -4.021, 15.727], [-8.138, -4.039, 15.737], [-3.813, -1.584, 15.747], [-6.625, -6.465, 15.751], [-6.628, -11.41, 15.755], [-10.963, -8.944, 15.76], [-12.489, -11.391, 15.765], [-6.63, -1.575, 15.773], [-8.133, -8.947, 15.77], [-3.813, -6.474, 15.78], [-9.545, -6.471, 17.198], [-5.211, -8.937, 17.178], [-9.552, -11.405, 17.182], [-0.881, -1.585, 17.172], [-5.214, -4.022, 17.178], [-3.044, -5.243, 17.983], [-7.377, -7.704, 17.978], [-11.719, -10.172, 17.977], [-3.051, -0.366, 17.981], [-7.387, -2.808, 17.985], [-3.045, -7.704, 17.98], [-7.381, -10.175, 17.978], [-7.388, -0.363, 17.983], [-3.047, -2.804, 17.983], [-7.381, -5.246, 17.985], [-5.21, -6.476, 18.771], [-9.547, -8.939, 18.758], [-5.216, -11.399, 18.764], [-5.216, -1.585, 18.805], [-9.55, -4.023, 18.807], [-10.939, -6.468, 20.19], [-6.614, -8.936, 20.196], [-10.939, -11.408, 20.179], [-2.269, -1.584, 20.211], [-6.603, -4.024, 20.211], [-3.83, -8.937, 20.179], [-8.16, -11.404, 20.188], [-8.162, -1.589, 20.212], [-3.825, -4.023, 20.21], [-8.158, -6.474, 20.19]]}, "structure_relaxed_in_r2scan": {"lattice_angstrom": [[-8.672, 0.0, 0.0], [-4.336, -12.264, 0.0], [-2.907, 1.898, 37.173]], "species": ["Ta", "Ta", "Ta", "Ta", "Ta", "Si", "Si", "Si", "Si", "Si", "Si", "Si", "Si", "Si", "Si", "Ta", "Ta", "Ta", "Ta", "Ta", "Ta", "Ga", "Ta", "Ta", "Ta", "Ta", "Ta", "Ta", "Ta", "Sb", "Sb", "Sb", "Sb", "Sb", "Ga", "Sb", "Sb", "Sb", "Ga", "Ga", "Ga", "Sb", "Ga", "Sb", "Ga", "Ga", "Ga", "Sb", "Sb", "Sb", "Sb", "Sb", "Sb", "Ga", "Ga", "Ga", "Ga", "Sb", "Sb", "Sb", "Sb", "Ga", "Ga", "Ga", "Ga", "Sb", "Sb", "Sb", "Sb", "Ga", "Ga", "Ga", "Ga", "Sb", "Sb", "Sb", "Sb", "Ga", "Ga", "Ga", "Ga", "Sb", "Sb", "Sb", "Sb", "Ga", "Ga", "Ga", "Ga", "Sb", "Sb", "Sb", "Sb", "Ga", "Ga", "Ga", "Ga", "Ga", "Sb", "Ga", "Ga", "Ga", "Sb", "Sb", "Sb", "Sb", "Ga", "Sb", "Ga", "Sb", "Ga", "Sb", "Sb", "Ga", "Ga", "Sb", "Ga", "Ga", "Ta", "Ga", "Ta", "Ta", "Ta", "Ta", "Ta", "Si", "Si", "Si", "Si", "Si", "Si", "Si", "Si", "Si", "Si", "Ta", "Ta", "Ta", "Ta", "Ta", "Ta", "Ta", "Ta", "Ta", "Ta", "Ta", "Ta", "Ta", "Ta", "Ta", "Ta", "Ta", "Ta", "Ta", "Ta", "Si", "Si", "Si", "Si", "Si", "Si", "Si", "Si", "Si", "Si", "Ta", "Ta", "Ta", "Ta", "Ta", "Ta", "Ta", "Ta", "Ta", "Ta", "Ta", "Ta", "Ta", "Ta", "Ta"], "cartesian_positions_angstrom": [[-6.629, -10.904, -15.699], [-6.616, -1.104, -15.592], [-10.952, -8.443, -15.577], [-6.612, -6.018, -15.442], [-2.275, -3.527, -15.442], [-8.752, -12.135, -14.81], [-8.754, -9.675, -14.799], [-4.515, -12.1, -14.784], [-4.507, -9.705, -14.776], [-4.419, -2.3, -14.725], [-8.767, -7.251, -14.731], [-4.458, -7.275, -14.716], [-8.794, -2.277, -14.707], [-4.448, -4.774, -14.682], [-8.776, -4.762, -14.681], [-10.968, -10.907, -14.172], [-6.605, -3.456, -13.929], [-2.275, -6.061, -13.936], [-6.625, -8.525, -13.77], [-2.292, -1.033, -13.781], [-5.207, -1.026, -12.638], [-8.013, -10.914, -12.64], [-8.099, -0.872, -12.611], [-9.553, -8.546, -12.619], [-3.681, -8.634, -12.611], [-8.06, -6.091, -12.546], [-5.052, -6.116, -12.515], [-3.674, -3.487, -12.516], [-9.459, -3.442, -12.496], [-5.527, -10.766, -11.741], [-6.52, -4.16, -11.222], [-10.783, -11.034, -11.363], [-2.152, -5.737, -11.161], [-8.346, -7.682, -10.016], [-2.198, -3.113, -9.97], [-4.618, -7.522, -9.918], [-4.311, -1.459, -9.917], [-8.705, -1.501, -9.869], [-10.863, -8.809, -9.846], [-6.4, -9.441, -9.593], [-6.495, -2.719, -9.094], [-10.865, -10.609, -7.703], [-8.703, -6.206, -7.682], [-2.131, -4.556, -7.685], [-4.256, -6.124, -7.607], [-8.717, -12.239, -7.623], [-8.678, 0.017, -7.612], [-6.526, -10.816, -7.437], [-6.5, -4.713, -7.428], [-8.672, -7.665, -5.42], [-4.336, -7.665, -5.42], [-4.336, -1.533, -5.42], [-8.672, -1.533, -5.42], [-6.504, -3.066, -5.42], [-2.168, -3.066, -5.42], [-6.504, -9.198, -5.42], [-10.84, -9.198, -5.42], [-6.504, -4.599, -3.252], [-2.168, -4.599, -3.252], [-6.504, -10.731, -3.252], [-10.84, -10.731, -3.252], [-4.336, 0.0, -3.252], [0.0, 0.0, -3.252], [-4.336, -6.132, -3.252], [-8.672, -6.132, -3.252], [-4.336, -1.533, -1.084], [-8.672, -1.533, -1.084], [-4.336, -7.665, -1.084], [-8.672, -7.665, -1.084], [-6.504, -9.198, -1.084], [-10.84, -9.198, -1.084], [-2.168, -3.066, -1.084], [-6.504, -3.066, -1.084], [-6.504, -10.731, 1.084], [-10.84, -10.731, 1.084], [-2.168, -4.599, 1.084], [-6.504, -4.599, 1.084], [-4.336, -6.132, 1.084], [-8.672, -6.132, 1.084], [0.0, 0.0, 1.084], [-4.336, 0.0, 1.084], [-4.336, -7.665, 3.252], [-8.672, -7.665, 3.252], [-8.672, -1.533, 3.252], [-4.336, -1.533, 3.252], [-2.168, -3.066, 3.252], [-6.504, -3.066, 3.252], [-10.84, -9.198, 3.252], [-6.504, -9.198, 3.252], [-2.168, -4.599, 5.42], [-6.504, -4.599, 5.42], [-10.84, -10.731, 5.42], [-6.504, -10.731, 5.42], [0.0, 0.0, 5.42], [-4.336, 0.0, 5.42], [-8.672, -6.132, 5.42], [-4.336, -6.132, 5.42], [-6.626, -2.856, 7.4], [-8.631, -7.778, 7.425], [-2.06, -3.053, 7.562], [-10.898, -9.095, 7.574], [-6.47, -9.322, 7.68], [-4.421, -7.597, 7.68], [-4.3, -1.587, 7.638], [-8.734, -1.301, 7.71], [-6.586, -4.632, 9.317], [-8.667, -6.249, 9.518], [-2.134, -4.505, 9.96], [-4.207, -6.603, 10.224], [-6.859, -10.376, 10.216], [-4.134, -1.396, 10.296], [-10.974, -9.131, 10.347], [-7.498, -0.24, 10.627], [-7.494, -2.93, 11.095], [-7.578, -7.826, 11.135], [-1.443, -1.615, 11.334], [-4.786, -9.007, 11.564], [-9.206, -11.34, 11.596], [-10.364, -6.671, 11.639], [-4.897, -4.086, 11.482], [-5.254, -1.61, 12.705], [-5.195, -11.476, 12.764], [-9.568, -4.025, 12.776], [-5.163, -6.584, 12.791], [-9.545, -9.03, 12.94], [-7.416, -5.343, 13.455], [-3.098, -2.869, 13.514], [-3.068, -0.402, 13.523], [-3.006, -5.336, 13.522], [-11.704, -10.261, 13.564], [-7.326, -10.242, 13.549], [-7.369, -0.41, 13.546], [-7.358, -2.886, 13.571], [-7.362, -7.781, 13.572], [-3.018, -7.78, 13.59], [-0.878, -1.65, 14.401], [-5.211, -4.135, 14.38], [-5.193, -9.024, 14.415], [-9.527, -11.444, 14.449], [-9.546, -6.549, 14.504], [-2.277, -4.097, 15.751], [-8.092, -4.089, 15.782], [-3.764, -1.653, 15.782], [-6.619, -6.532, 15.771], [-6.61, -11.48, 15.788], [-10.946, -9.002, 15.794], [-12.437, -11.473, 15.799], [-6.617, -1.652, 15.808], [-8.078, -9.019, 15.787], [-3.769, -6.539, 15.795], [-9.517, -6.535, 17.248], [-5.184, -9.003, 17.225], [-9.53, -11.471, 17.233], [-0.851, -1.664, 17.23], [-5.195, -4.089, 17.221], [-3.019, -5.308, 18.004], [-7.348, -7.772, 17.991], [-11.695, -10.236, 18.002], [-3.022, -0.435, 18.005], [-7.356, -2.877, 18.026], [-3.018, -7.771, 18.0], [-7.352, -10.241, 17.998], [-7.358, -0.435, 18.014], [-3.02, -2.876, 18.002], [-7.353, -5.312, 18.01], [-5.184, -6.54, 18.764], [-9.524, -9.008, 18.731], [-5.186, -11.466, 18.756], [-5.184, -1.662, 18.799], [-9.525, -4.085, 18.808], [-10.942, -6.53, 20.208], [-6.608, -9.003, 20.201], [-10.943, -11.482, 20.2], [-2.28, -1.657, 20.248], [-6.612, -4.087, 20.264], [-3.769, -9.002, 20.203], [-8.1, -11.477, 20.209], [-8.102, -1.663, 20.259], [-3.765, -4.081, 20.245], [-8.096, -6.54, 20.2]]}}, {"contact_face": "(110)", "contact_strains_percent": [-0.8, -2.7], "area_angstrom2": 106.4, "formula": "Ga46Sb48Si30Ta63", "electron_barrier_eV": 0.33, "hole_barrier_eV": 0.21, "interface_energy_J_per_m2": 1.74, "k_mesh": [4, 2, 1], "largest_force_eV_per_angstrom": 0.066, "relaxation_settled": true, "thickest_mixed_layer_angstrom": 0.1, "contact_atoms": 93, "contact_atoms_over_3.6_angstrom_from_the_semiconductors": 54, "structure_from_the_learned_potential": {"lattice_angstrom": [[-8.672, 0.0, 0.0], [-4.336, -12.264, 0.0], [1.124, 5.682, 38.535]], "species": ["Ta", "Ta", "Ta", "Ta", "Ta", "Si", "Si", "Si", "Si", "Si", "Si", "Si", "Si", "Si", "Si", "Ta", "Ta", "Ta", "Ta", "Ta", "Ga", "Ta", "Ta", "Ta", "Ga", "Ta", "Ta", "Ta", "Ta", "Sb", "Ga", "Sb", "Sb", "Sb", "Ga", "Sb", "Ga", "Sb", "Ga", "Sb", "Sb", "Ga", "Ga", "Sb", "Sb", "Ga", "Sb", "Ga", "Ga", "Sb", "Sb", "Sb", "Sb", "Sb", "Ga", "Ga", "Ga", "Ga", "Sb", "Sb", "Sb", "Sb", "Ga", "Ga", "Ga", "Ga", "Sb", "Sb", "Sb", "Sb", "Ga", "Ga", "Ga", "Ga", "Sb", "Sb", "Sb", "Sb", "Ga", "Ga", "Ga", "Ga", "Sb", "Sb", "Sb", "Sb", "Ga", "Ga", "Ga", "Ga", "Sb", "Sb", "Sb", "Sb", "Ga", "Ga", "Ga", "Ga", "Sb", "Sb", "Ga", "Sb", "Ga", "Sb", "Ga", "Ga", "Ga", "Ga", "Ga", "Ga", "Sb", "Sb", "Sb", "Sb", "Sb", "Sb", "Sb", "Ga", "Sb", "Ga", "Ta", "Ta", "Ta", "Ta", "Ta", "Ta", "Ga", "Ta", "Ta", "Ta", "Ta", "Ta", "Si", "Si", "Si", "Si", "Si", "Si", "Si", "Si", "Si", "Si", "Ta", "Ta", "Ta", "Ta", "Ta", "Ta", "Ta", "Ta", "Ta", "Ta", "Ta", "Ta", "Ta", "Ta", "Ta", "Ta", "Ta", "Ta", "Ta", "Ta", "Si", "Si", "Si", "Si", "Si", "Si", "Si", "Si", "Si", "Si", "Ta", "Ta", "Ta", "Ta", "Ta", "Ta", "Ta", "Ta", "Ta", "Ta", "Ta", "Ta", "Ta", "Ta", "Ta"], "cartesian_positions_angstrom": [[-5.116, -12.248, -15.735], [-9.46, -4.891, -15.693], [-9.444, -9.817, -15.637], [-5.111, -7.357, -15.622], [-5.102, -2.456, -15.622], [-7.286, -3.658, -14.882], [-9.455, -2.4, -14.885], [-2.955, -6.138, -14.863], [-9.448, -7.368, -14.85], [-11.613, -11.044, -14.839], [-2.928, -1.218, -14.849], [-7.275, -8.559, -14.809], [-5.111, -0.017, -14.813], [-5.109, -9.819, -14.797], [-5.108, -4.909, -14.8], [-7.281, -11.035, -14.104], [-7.33, -6.099, -14.023], [-2.89, -3.668, -14.03], [-7.314, -1.198, -13.978], [-11.6, -8.599, -13.88], [-10.16, -6.067, -12.718], [-10.076, -10.949, -12.693], [-1.38, -1.034, -12.704], [-4.342, -6.246, -12.672], [-8.789, -3.571, -12.683], [-5.989, -3.717, -12.639], [-5.814, -8.633, -12.604], [-4.28, -1.279, -12.605], [-8.731, -8.466, -12.588], [-4.098, -10.9, -12.03], [-6.679, -1.194, -11.35], [-7.517, -11.086, -11.321], [-3.45, -3.927, -11.304], [-6.874, -6.164, -11.257], [-10.69, -9.603, -10.355], [-3.988, -7.714, -10.205], [-6.442, -3.354, -9.93], [-8.928, -1.336, -9.877], [-6.36, -9.161, -9.742], [-8.675, -7.805, -9.612], [-4.44, -1.466, -9.527], [-2.22, -2.968, -9.207], [-4.452, -6.348, -7.772], [-10.813, -10.603, -7.712], [-6.537, -4.642, -7.614], [-12.937, -12.213, -7.605], [-6.417, -10.69, -7.554], [-8.71, -6.121, -7.544], [-8.67, -12.09, -7.485], [-2.278, -4.789, -7.404], [-8.672, -7.665, -5.42], [-4.336, -7.665, -5.42], [-4.336, -1.533, -5.42], [-8.672, -1.533, -5.42], [-6.504, -3.066, -5.42], [-2.168, -3.066, -5.42], [-6.504, -9.198, -5.42], [-10.84, -9.198, -5.42], [-6.504, -4.599, -3.252], [-2.168, -4.599, -3.252], [-6.504, -10.731, -3.252], [-10.84, -10.731, -3.252], [-4.336, 0.0, -3.252], [0.0, 0.0, -3.252], [-4.336, -6.132, -3.252], [-8.672, -6.132, -3.252], [-4.336, -1.533, -1.084], [-8.672, -1.533, -1.084], [-4.336, -7.665, -1.084], [-8.672, -7.665, -1.084], [-6.504, -9.198, -1.084], [-10.84, -9.198, -1.084], [-2.168, -3.066, -1.084], [-6.504, -3.066, -1.084], [-6.504, -10.731, 1.084], [-10.84, -10.731, 1.084], [-2.168, -4.599, 1.084], [-6.504, -4.599, 1.084], [-4.336, -6.132, 1.084], [-8.672, -6.132, 1.084], [0.0, 0.0, 1.084], [-4.336, 0.0, 1.084], [-4.336, -7.665, 3.252], [-8.672, -7.665, 3.252], [-8.672, -1.533, 3.252], [-4.336, -1.533, 3.252], [-2.168, -3.066, 3.252], [-6.504, -3.066, 3.252], [-10.84, -9.198, 3.252], [-6.504, -9.198, 3.252], [-2.168, -4.599, 5.42], [-6.504, -4.599, 5.42], [-10.84, -10.731, 5.42], [-6.504, -10.731, 5.42], [0.0, 0.0, 5.42], [-4.336, 0.0, 5.42], [-8.672, -6.132, 5.42], [-4.336, -6.132, 5.42], [-4.282, -7.755, 7.473], [-8.673, -7.679, 7.544], [-6.509, -9.179, 7.557], [-8.704, -1.538, 7.583], [-6.513, -3.045, 7.611], [-4.358, -1.502, 7.61], [-2.18, -3.101, 7.676], [-10.788, -9.305, 7.72], [-4.113, -6.286, 9.621], [-4.565, -12.181, 9.649], [-8.751, -12.063, 9.683], [-8.537, -6.182, 9.735], [-6.323, -4.678, 9.798], [-6.625, -10.511, 9.831], [-2.051, -4.601, 9.975], [-11.104, -10.69, 10.164], [-8.628, -8.458, 11.291], [-4.342, -1.879, 11.403], [-4.819, -7.936, 11.532], [-8.17, -3.758, 11.565], [-0.8, -1.244, 11.844], [-10.108, -6.316, 12.528], [-11.128, -8.978, 12.638], [-5.473, -4.156, 12.678], [-9.615, -11.56, 12.7], [-6.994, -6.528, 12.699], [-2.355, -3.688, 12.752], [-6.847, -1.582, 12.842], [-6.691, -11.094, 12.892], [-12.649, -11.565, 13.936], [-3.96, -6.537, 13.946], [-8.342, -9.042, 14.058], [-8.306, -4.181, 14.121], [-4.03, -1.624, 14.175], [-4.013, -9.068, 14.718], [-6.155, -7.844, 14.745], [-10.498, -10.27, 14.808], [-3.979, -4.103, 14.841], [-1.812, -0.476, 14.875], [-8.367, -1.72, 14.897], [-10.52, -5.314, 14.875], [-6.154, -2.916, 14.914], [-8.357, -6.623, 14.889], [-8.311, -11.452, 14.935], [-6.144, -5.391, 15.663], [-6.188, -0.434, 15.693], [-10.546, -7.83, 15.668], [-6.109, -10.252, 15.715], [-1.834, -2.903, 15.777], [-3.275, -0.46, 17.095], [-11.954, -10.287, 17.022], [-7.586, -7.845, 17.069], [-3.295, -5.381, 17.071], [-7.61, -2.949, 17.112], [-9.046, -10.182, 17.08], [-4.687, -7.77, 16.965], [-9.027, -5.314, 17.052], [-4.682, -2.842, 17.078], [-0.348, -0.405, 17.074], [-6.158, -10.24, 18.474], [-10.476, -7.79, 18.452], [-6.146, -5.328, 18.468], [-1.809, -2.879, 18.504], [-6.15, -0.432, 18.489], [-8.323, -11.462, 19.284], [-3.981, -9.013, 19.241], [-8.312, -6.566, 19.267], [-3.98, -4.106, 19.291], [-8.318, -1.655, 19.297], [-1.812, -0.426, 19.305], [-10.493, -10.24, 19.284], [-6.142, -7.781, 19.266], [-10.482, -5.335, 19.29], [-6.146, -2.881, 19.301], [-3.982, -1.651, 20.112], [-12.652, -11.461, 20.089], [-8.315, -9.01, 20.099], [-3.975, -6.564, 20.056], [-8.309, -4.115, 20.102], [-1.116, -1.719, 21.51], [-9.774, -11.525, 21.492], [-5.453, -9.056, 21.463], [-9.767, -6.618, 21.481], [-5.453, -4.146, 21.5], [-6.868, -11.424, 21.505], [-11.19, -8.973, 21.484], [-6.859, -6.52, 21.499], [-2.525, -4.077, 21.533], [-6.851, -1.621, 21.504]]}, "structure_relaxed_in_r2scan": {"lattice_angstrom": [[-8.672, 0.0, 0.0], [-4.336, -12.264, 0.0], [1.155, 5.688, 38.593]], "species": ["Ta", "Ta", "Ta", "Ta", "Ta", "Si", "Si", "Si", "Si", "Si", "Si", "Si", "Si", "Si", "Si", "Ta", "Ta", "Ta", "Ta", "Ta", "Ga", "Ta", "Ta", "Ta", "Ga", "Ta", "Ta", "Ta", "Ta", "Sb", "Ga", "Sb", "Sb", "Sb", "Ga", "Sb", "Ga", "Sb", "Ga", "Sb", "Sb", "Ga", "Ga", "Sb", "Sb", "Ga", "Sb", "Ga", "Ga", "Sb", "Sb", "Sb", "Sb", "Sb", "Ga", "Ga", "Ga", "Ga", "Sb", "Sb", "Sb", "Sb", "Ga", "Ga", "Ga", "Ga", "Sb", "Sb", "Sb", "Sb", "Ga", "Ga", "Ga", "Ga", "Sb", "Sb", "Sb", "Sb", "Ga", "Ga", "Ga", "Ga", "Sb", "Sb", "Sb", "Sb", "Ga", "Ga", "Ga", "Ga", "Sb", "Sb", "Sb", "Sb", "Ga", "Ga", "Ga", "Ga", "Sb", "Sb", "Ga", "Sb", "Ga", "Sb", "Ga", "Ga", "Ga", "Ga", "Ga", "Ga", "Sb", "Sb", "Sb", "Sb", "Sb", "Sb", "Sb", "Ga", "Sb", "Ga", "Ta", "Ta", "Ta", "Ta", "Ta", "Ta", "Ga", "Ta", "Ta", "Ta", "Ta", "Ta", "Si", "Si", "Si", "Si", "Si", "Si", "Si", "Si", "Si", "Si", "Ta", "Ta", "Ta", "Ta", "Ta", "Ta", "Ta", "Ta", "Ta", "Ta", "Ta", "Ta", "Ta", "Ta", "Ta", "Ta", "Ta", "Ta", "Ta", "Ta", "Si", "Si", "Si", "Si", "Si", "Si", "Si", "Si", "Si", "Si", "Ta", "Ta", "Ta", "Ta", "Ta", "Ta", "Ta", "Ta", "Ta", "Ta", "Ta", "Ta", "Ta", "Ta", "Ta"], "cartesian_positions_angstrom": [[-5.09, -12.251, -15.71], [-9.413, -4.89, -15.729], [-9.416, -9.821, -15.626], [-5.09, -7.347, -15.616], [-5.067, -2.454, -15.609], [-7.257, -3.654, -14.863], [-9.426, -2.418, -14.869], [-2.918, -6.127, -14.88], [-9.438, -7.366, -14.863], [-11.574, -11.047, -14.861], [-2.901, -1.215, -14.866], [-7.261, -8.554, -14.818], [-5.078, -0.018, -14.824], [-5.094, -9.809, -14.834], [-5.093, -4.9, -14.803], [-7.25, -11.022, -14.13], [-7.336, -6.091, -14.065], [-2.879, -3.677, -14.085], [-7.28, -1.191, -14.024], [-11.592, -8.6, -13.98], [-10.112, -6.002, -12.723], [-10.058, -10.928, -12.703], [-1.396, -1.079, -12.696], [-4.304, -6.248, -12.698], [-8.761, -3.545, -12.622], [-5.975, -3.738, -12.603], [-5.764, -8.665, -12.654], [-4.265, -1.255, -12.638], [-8.709, -8.408, -12.593], [-4.098, -11.002, -12.18], [-6.644, -1.098, -11.396], [-7.487, -11.064, -11.354], [-3.431, -3.873, -11.375], [-6.843, -6.234, -11.36], [-10.666, -9.581, -10.397], [-4.044, -7.774, -10.204], [-6.589, -3.307, -9.938], [-8.914, -1.455, -9.869], [-6.406, -9.166, -9.613], [-8.661, -7.756, -9.596], [-4.545, -1.432, -9.487], [-2.36, -2.907, -9.187], [-4.448, -6.352, -7.771], [-10.816, -10.561, -7.729], [-6.521, -4.624, -7.628], [-12.893, -12.261, -7.635], [-6.385, -10.753, -7.507], [-8.688, -6.09, -7.514], [-8.692, -12.058, -7.465], [-2.278, -4.784, -7.429], [-8.672, -7.665, -5.42], [-4.336, -7.665, -5.42], [-4.336, -1.533, -5.42], [-8.672, -1.533, -5.42], [-6.504, -3.066, -5.42], [-2.168, -3.066, -5.42], [-6.504, -9.198, -5.42], [-10.84, -9.198, -5.42], [-6.504, -4.599, -3.252], [-2.168, -4.599, -3.252], [-6.504, -10.731, -3.252], [-10.84, -10.731, -3.252], [-4.336, 0.0, -3.252], [0.0, 0.0, -3.252], [-4.336, -6.132, -3.252], [-8.672, -6.132, -3.252], [-4.336, -1.533, -1.084], [-8.672, -1.533, -1.084], [-4.336, -7.665, -1.084], [-8.672, -7.665, -1.084], [-6.504, -9.198, -1.084], [-10.84, -9.198, -1.084], [-2.168, -3.066, -1.084], [-6.504, -3.066, -1.084], [-6.504, -10.731, 1.084], [-10.84, -10.731, 1.084], [-2.168, -4.599, 1.084], [-6.504, -4.599, 1.084], [-4.336, -6.132, 1.084], [-8.672, -6.132, 1.084], [0.0, 0.0, 1.084], [-4.336, 0.0, 1.084], [-4.336, -7.665, 3.252], [-8.672, -7.665, 3.252], [-8.672, -1.533, 3.252], [-4.336, -1.533, 3.252], [-2.168, -3.066, 3.252], [-6.504, -3.066, 3.252], [-10.84, -9.198, 3.252], [-6.504, -9.198, 3.252], [-2.168, -4.599, 5.42], [-6.504, -4.599, 5.42], [-10.84, -10.731, 5.42], [-6.504, -10.731, 5.42], [0.0, 0.0, 5.42], [-4.336, 0.0, 5.42], [-8.672, -6.132, 5.42], [-4.336, -6.132, 5.42], [-4.29, -7.794, 7.437], [-8.706, -7.689, 7.511], [-6.542, -9.177, 7.548], [-8.726, -1.537, 7.591], [-6.556, -3.085, 7.674], [-4.401, -1.517, 7.619], [-2.204, -3.105, 7.694], [-10.803, -9.328, 7.707], [-4.155, -6.235, 9.505], [-4.585, -12.138, 9.623], [-8.812, -12.067, 9.673], [-8.603, -6.147, 9.636], [-6.342, -4.709, 9.895], [-6.681, -10.486, 9.827], [-2.089, -4.582, 10.006], [-11.128, -10.619, 10.148], [-8.686, -8.355, 11.292], [-4.321, -1.844, 11.478], [-4.746, -7.817, 11.516], [-8.264, -3.541, 11.666], [-0.789, -1.054, 11.919], [-10.009, -6.377, 12.73], [-11.174, -9.008, 12.668], [-5.538, -4.114, 12.737], [-9.635, -11.568, 12.72], [-6.929, -6.564, 12.759], [-2.34, -3.674, 12.796], [-6.834, -1.557, 12.898], [-6.097, -10.323, 12.795], [-12.588, -11.527, 14.042], [-3.904, -6.565, 14.006], [-8.271, -9.032, 14.049], [-8.258, -4.177, 14.191], [-3.981, -1.66, 14.254], [-3.96, -9.056, 14.809], [-6.098, -7.842, 14.822], [-10.426, -10.25, 14.832], [-3.959, -4.132, 14.866], [-1.767, -0.436, 14.866], [-8.312, -1.717, 14.955], [-10.489, -5.301, 14.931], [-6.125, -2.908, 14.973], [-8.303, -6.628, 14.93], [-8.213, -11.446, 14.852], [-6.108, -5.39, 15.686], [-6.101, -0.419, 15.712], [-10.482, -7.813, 15.683], [-6.094, -10.261, 15.772], [-1.818, -2.886, 15.784], [-3.229, -0.414, 17.098], [-11.879, -10.261, 17.076], [-7.518, -7.812, 17.121], [-3.242, -5.361, 17.128], [-7.552, -2.912, 17.17], [-9.01, -10.207, 17.099], [-4.639, -7.784, 17.052], [-8.993, -5.338, 17.088], [-4.642, -2.862, 17.12], [-0.315, -0.422, 17.121], [-6.106, -10.238, 18.558], [-10.426, -7.791, 18.532], [-6.1, -5.33, 18.54], [-1.759, -2.88, 18.562], [-6.107, -0.429, 18.546], [-8.278, -11.46, 19.31], [-3.926, -9.01, 19.29], [-8.263, -6.564, 19.306], [-3.927, -4.101, 19.336], [-8.273, -1.654, 19.34], [-1.778, -0.433, 19.323], [-10.441, -10.24, 19.325], [-6.086, -7.78, 19.318], [-10.432, -5.332, 19.33], [-6.094, -2.878, 19.34], [-3.941, -1.643, 20.122], [-12.622, -11.46, 20.076], [-8.266, -9.011, 20.111], [-3.922, -6.567, 20.083], [-8.258, -4.117, 20.112], [-1.061, -1.692, 21.535], [-9.704, -11.475, 21.544], [-5.386, -9.031, 21.516], [-9.693, -6.576, 21.524], [-5.376, -4.112, 21.539], [-6.831, -11.466, 21.524], [-11.146, -8.984, 21.531], [-6.825, -6.536, 21.54], [-2.483, -4.098, 21.564], [-6.817, -1.64, 21.552]]}}], "notes_on_the_results": {"notes": ["the search could add or remove atoms at the chemical potentials given, as if from a reservoir, and the interface energy includes what that gained; had the two crystals been their only source, with pure elements left over, the same cells would give 1.80 J/m², or less if those elements reacted in turn", "the calculated gap is 0.2 to 0.4 eV narrower than the measured one"]}, "run_times": ["structure search with the learned potential PET-MAD, 5 runs (155 to 210 atoms): 884 to 1,114 s each on 16 vCPUs (AMD EPYC).", "r²SCAN relaxation in our DFT code, 2 runs (155 to 180 atoms): 267 to 710 s each on 16 vCPUs (AMD EPYC).", "r²SCAN single point in our DFT code (155 atoms): 1,074 s on 16 vCPUs (AMD EPYC).", "r²SCAN single point in our DFT code, 2 runs (180 to 187 atoms): 101 to 123 s each on 60 vCPUs (AMD EPYC).", "r²SCAN relaxation in our DFT code (187 atoms): 286 s on 60 vCPUs (AMD EPYC)."]}